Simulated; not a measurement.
{"formula": "Zn2FeRh3O8", "space_group": "R-3m", "property": "effective masses", "method": {"name": "r²SCAN+U without spin–orbit coupling or phonons, as the bare bands' conductivity masses, averaged over each edge's carriers at 300 K", "program": "The DFT code and BoltzTraP2 26.3.1"}, "notes": ["A carrier's mass is the harmonic mean over directions.", "The distance to the next band is the least at one k-point, among the states within 0.1 eV of the edge.", "The masses are averaged over magnetic domains.", "The moments are held in their order, which a real crystal may have lost at 300 K. Another order, even of nearly the same energy, can halve or double a heavy mass.", "These masses can depend strongly on the U, and with the same U two codes differed by a quarter in one of our tests. Real carriers in such a crystal may hop as small polarons, which are left out.", "The remaining notes are on the crystal's structure and ground state.", "In our tests on oxides, the gap in r²SCAN with a U missed measured ones by 0.5 eV on average, and was about as often too wide as too narrow.", "r²SCAN+U can choose the wrong magnetic order, or give one to a crystal that really has none."], "caution": "Some of these results are doubtful; see the notes after them.", "structure": {"cell": {"a": 6.07, "c": 14.383}, "sites": [["Zn", "6c", 0, 0, 0.3792], ["Fe", "3a", 0, 0, 0], ["Rh", "9d", 0.5, 0, 0.5], ["O", "6c", 0, 0, 0.24], ["O", "18h", 0.1539, 0.8461, 0.0856]], "relaxed_in": "r²SCAN+U (U = 2.5 eV on Fe)", "starting_structure": "a guess, made by putting other elements into another crystal's structure, and relaxing or resizing it with learned potentials"}, "values": {"electron_mass_mₑ": 14, "electron_masses_by_direction_mₑ": {"in the ab plane": 13, "along c": 16}, "electron_density_of_states_mass_mₑ": 11, "effective_density_of_conduction_states_at_300_K_per_cm3": 8.7e+20, "distance_to_the_next_conduction_band_of_its_spin_eV": 0.0, "hole_mass_mₑ": 2.6, "hole_masses_by_direction_mₑ": {"in the ab plane": 2.5, "along c": 3.0}, "hole_density_of_states_mass_mₑ": 2.8, "effective_density_of_valence_states_at_300_K_per_cm3": 1.2e+20, "distance_to_the_next_valence_band_of_its_spin_eV": 0.06}, "ground_state": {"method": "r²SCAN+U", "program": "dft", "energy_above_hull_meV_per_atom": 0, "magnetic_order": "antiferromagnetic"}, "notes_on_the_results": {"notes": ["The gap of these bands, 1.35 eV, is well under HSE06's, 2.63, but HSE06 can overstate the gaps of such compounds, so either may be the nearer.", "The magnetic cell is twice as large as the crystal's primitive cell. That folds the bands, so the next band can be the same one, brought from another wavevector."], "on_the_method": {"known_error": "We have no test on magnets or on bands as narrow as its electrons', whose masses depend strongly on the functional and the U, and whose real carriers often hop as small polarons."}}, "run_times": {"this_property": ["r²SCAN+U single point with band energies, 5 runs (28 atoms, 160 k-points, spin-polarised): from 59 s (bands at 155 k-points) to 96 s (bands at 320 k-points) on 16 vCPUs, summing to 6.8 min.", "BoltzTraP2, band interpolation and Boltzmann transport (28 atoms, 28 bands, 468 irreducible k-points): 12 s on 4 vCPUs (AMD EPYC).", "Together these used 1.8 vCPU-hours."]}}